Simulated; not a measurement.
{"formula": "In2WO6", "space_group": "P2_12_12_1", "property": "elastic stiffness", "method": {"name": "r²SCAN, from the stresses under strains of about 1% with the atoms relaxed, at 0 K", "program": "dft", "known_error": "In our tests of r²SCAN on semiconductors and insulators without moments, the bulk modulus was typically 6% from the measured one (167 crystals), and the shear modulus 4%, mostly too high (57)."}, "notes": ["The constants are the independent ones, in Voigt's notation, with x along a and y in the plane of a and b.", "The first three moduli are a polycrystal's, as Hill's means of Reuss's and Voigt's bounds, and they give the sound speeds and the Debye temperature. The hydrostatic bulk modulus is a single crystal's, in the limit of zero pressure. The minimum conductivity is Cahill's estimate of what vibrations alone would carry in the same solid fully disordered, at high temperature, and isn't the crystal's.", "An elastically stable crystal can still have unstable vibrations.", "The values leave out spin–orbit coupling.", "The remaining notes are on the crystal's structure and ground state.", "In a wide-gap oxide of Ti, V, Nb, Ta, Mo or W, the gap in r²SCAN is typically 0 to 15% below the measured edge of absorption, by our tests."], "values": {"bulk_modulus_GPa": 166, "shear_modulus_GPa": 61.6, "young_modulus_GPa": 164, "poisson_ratio": 0.33, "elastically_stable": true, "elastic_constants_GPa": {"C11": 208, "C12": 127, "C13": 129, "C22": 266, "C23": 123, "C33": 270, "C44": 70.3, "C55": 59.3, "C66": 60.4}, "density_g_per_cm3": 7.65, "hydrostatic_bulk_modulus_GPa": 165, "bulk_modulus_bounds_GPa": [165, 167], "shear_modulus_bounds_GPa": [60.9, 62.3], "universal_anisotropy_index": 0.12, "bulk_over_shear_modulus": 2.69, "young_moduli_along_x_y_z_GPa": [124, 177, 179], "linear_compressibilities_along_x_y_z_per_TPa": [2.77, 1.69, 1.61], "longitudinal_sound_speed_km_per_s": 5.69, "transverse_sound_speed_km_per_s": 2.84, "mean_sound_speed_km_per_s": 3.18, "debye_temperature_K": 411, "minimum_lattice_thermal_conductivity_W_per_m_K": 1.2}, "structure": {"cell": {"a": 4.83, "b": 8.922, "c": 20.536}, "sites": [["In", "4a", -0.001, 0.1873, 0.2004], ["In", "4a", 0.002, 0.2103, 0.9334], ["In", "4a", 0.0058, 0.6435, 0.8286], ["In", "4a", 0.0035, 0.629, 0.0617], ["W", "4a", 0.0063, 0.9962, 0.8118], ["W", "4a", 0.0055, 0.9942, 0.0605], ["O", "4a", 0.21, 0.3326, 0.4061], ["O", "4a", 0.2177, 0.64, 0.3914], ["O", "4a", 0.2165, 0.347, 0.6447], ["O", "4a", 0.2283, 0.5225, 0.5135], ["O", "4a", 0.2235, 0.6545, 0.6528], ["O", "4a", 0.2231, 0.4893, 0.7645], ["O", "4a", 0.2269, 0.1388, 0.7652], ["O", "4a", 0.225, 0.0176, 0.1378], ["O", "4a", 0.2284, 0.8323, 0.7821], ["O", "4a", 0.2303, 0.0212, 0.8882], ["O", "4a", 0.2241, 0.1483, 0.0192], ["O", "4a", 0.229, 0.8424, 0.0244]], "relaxed_in": "r²SCAN", "starting_structure": "a calculated one from the Materials Project"}, "ground_state": {"method": "r²SCAN", "program": "dft", "energy_above_hull_meV_per_atom": 8, "magnetic_order": "none"}, "notes_on_the_results": {"notes": ["The remaining notes are on the crystal's structure and ground state.", "The crystal lies 8 meV per atom above another structure of this formula, one built by analogy with a form of Fe₂WO₆, in space group Pbcn."]}, "run_times": {"this_property": ["r²SCAN relaxation in a fixed cell for the elastic constants, 4 runs (72 atoms, 24 k-points): from 78 s (5 steps) to 2.4 min (7 steps) on 16 vCPUs, summing to 6.4 min.", "r²SCAN relaxation in a fixed cell for the elastic constants, 3 runs (72 atoms, 24 k-points): from 5 s (3 steps) to 8 s (7 steps) on one H100 GPU, summing to 21 s.", "Together these used 1.7 vCPU-hours and 21 s of an H100."]}}